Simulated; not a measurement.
{"formula": "GeAsS", "space_group": "Pnna", "property": "point defect", "of": {"defect": "O on S's site"}, "method": {"name": "r²SCAN+rVV10 supercell at one k-point, searched from several starting structures in PBEsol, corrected for its size, and set against HSE06's band edges", "program": "VASP 6.6.1, with our DFT code for the band edges and the permittivity, and pydefect 0.10.1 for the correction", "known_error": "This sort of defect wasn't checked systematically, but donors' levels deeper than 0.1 eV were 0.4 eV from measured ones on average, and anion vacancies' 0.6 eV; formation energies were 0.5 eV off for Schottky and Frenkel pairs, nearly all in halides, and a like calculation of neutral oxygen vacancies was 0.8 eV off."}, "notes": ["Charges from +2 to −2 were calculated, in a supercell of 48 atoms whose images lie 10.0 Å apart. There, at one mean-value k-point, away from Γ, VASP relaxed 16 defect structures with PBEsol, and then, with r²SCAN+rVV10, the best at each charge that the defect held. A relaxation stops, often at its first step in the second functional, once it is predicted to gain under 4 meV more in the first or 8 meV in the second, and that gain is counted. One that runs out of steps may have up to 50 meV left. The size correction (after Kumagai and Oba) uses a static permittivity of 6.8 to 12.2 by axis.", "O₂ is taken as no richer than at 1000 K and 1 bar, and all else is at 0 K.", "An electron that might trap itself beside it wasn't sought. Only the nearest neighbours are listed, so longer bonds may be left out. HSE06 often makes so wide a gap too narrow, by a few tenths of an eV or, in the widest, by over 2 eV, so levels may lie further from one edge or both than is given, and one just inside the true gap may be missed. The edges' error also passes into the formation energies of charged states, and of those with a shallow or localised carrier.", "The remaining notes are on the crystal's structure and ground state.", "The gap in r²SCAN+rVV10 is typically 20 to 30% too narrow, by our tests."], "caution": "Some of these results are doubtful; see the notes after them.", "structure": {"cell": {"a": 4.981, "b": 10.004, "c": 11.635}, "sites": [["Ge", "4c", 0.25, 0, 0.2373], ["Ge", "4d", 0.6909, 0.25, 0.25], ["As", "8e", 0.0814, 0.5897, 0.8751], ["S", "8e", 0.0743, 0.651, 0.3811]], "relaxed_in": "r²SCAN+rVV10", "starting_structure": "a guess, made by putting other elements into another crystal's structure, and relaxing or resizing it with learned potentials"}, "values": {"host_band_gap_eV": 2.59, "stable_charges": [0], "further_charges_may_be_stable": true, "transition_levels": [], "formation_energy_with_fermi_level_at_valence_band_top_eV": {"0": 0.7}, "formation_energy_with_fermi_level_in_mid_gap_eV": 0.7, "growth_for_these_energies": {"favours_the_defect": "most", "chemical_potentials_from_elements_at_0_K_eV": {"O": -2.77, "S": -0.58}, "in_equilibrium_with": ["solid GeAs₂ from the Materials Project", "solid GeO₂ from the Materials Project"]}}, "ground_state": {"method": "r²SCAN+rVV10", "program": "our DFT code", "energy_above_hull_meV_per_atom": 0, "magnetic_order": "none"}, "notes_on_the_results": {"notes": ["Aligned by the mean electrostatic potential, HSE06's valence-band top lies 0.24 eV below r²SCAN+rVV10's, and its conduction-band bottom 0.24 eV above r²SCAN+rVV10's, whose gap is 2.11 eV with the supercell's settings. Unless it is said below, a deep level stays put while those edges move, so its depth changes by that edge's shift.", "At a charge of 0, it has 2 Ge at 1.83 Å, where S had 2 Ge at 2.24 Å, and lies 0.6 Å off the site. At a charge of −2, it has 2 Ge at 1.83 Å, where S had 2 Ge at 2.24 Å, and lies 0.6 Å off the site.", "The following capture's numbers are only for information, and aren't settled, since the energy of one of its two charges isn't. At a charge of −2 the defect can capture a hole from the valence-band top, which frees 1.96 eV. The atoms then move, by 4.3 amu^½ Å in mass-weighted distance, and give 0.33 eV to phonons, so the emission peaks at 1.63 eV. By the forces that set off that motion, the phonons' mean energy is 20 meV, and so the Huang–Rhys factor is 16. That makes the band 0.19 eV wide at half its height in the cold, and 0.31 eV at 300 K. The two states' parabolas cross 2.0 eV up, which is the classical barrier to capture without light. Any error in HSE06's gap passes into these energies. This capture is at the level (−1/−2), 1.96 eV above the valence-band top and 0.63 eV below the conduction-band bottom. That isn't among the levels above, since the state at a charge of −1 misses being stable by 0.33 eV where it comes nearest. In that state, with one unpaired electron and 66% of the atoms' spin on two Ge and four As, it has 2 Ge at 1.83 Å, where S had 2 Ge at 2.24 Å, and lies 0.6 Å off the site.", "The charge −1 misses being stable by 0.33 eV. But its electron is taken to move with the conduction-band bottom from r²SCAN to HSE06, which adds 0.24 eV, while those at −2 aren't, in much the same structure. So it may be stable, and its energy and levels aren't settled. Whether a charge more negative than 0 is stable isn't known, since that turns on an energy that this method can't give.", "These numbers aren't settled, and are only for information. With the Fermi level at the valence-band top, the formation energy came out at 3.32 eV at a charge of −1 and 5.27 eV at −2. Counted from the valence-band top, the runs put the level (0/−2) at 2.29 eV.", "With the Fermi level at the valence-band top, the formation energy is 2.77 eV at a charge of +2 and 3.58 eV at +1. By these runs those charges are never stable, and in a larger cell the defect may not keep them."]}, "run_times": {"this_property": ["Our DFT code, r²SCAN single point (24 atoms, 16 k-points): 14 s on 4 vCPUs (AMD EPYC).", "Our DFT code, r²SCAN single point (24 atoms, 72 k-points): 11 s on 16 vCPUs (AMD EPYC).", "Our DFT code, r²SCAN single point with band energies, 3 runs (24 atoms, 16 k-points): from 9 s (bands at 20 k-points) to 19 s (bands at 53 k-points) on 16 vCPUs (AMD EPYC), summing to 42 s.", "Our DFT code, r²SCAN single point with band energies, 2 runs (24 atoms): 21 s (16 k-points, bands at 10 k-points) and 26 s (32 k-points, bands at 4 k-points) on 4 vCPUs (AMD EPYC).", "Our DFT code, HSE06 single point with band energies (24 atoms, 20 k-points, bands at 5 k-points): 3.6 min on 32 vCPUs (AMD EPYC).", "Our DFT code, r²SCAN DFPT Γ-point phonons, permittivity and Born charges with their ground state (24 atoms, 36 k-points, further k-points of its own for the field's response): 3.0 min on 16 vCPUs (AMD EPYC).", "pydefect, finite-size charge corrections, 20 runs: 2 to 3 s each on 4 vCPUs (AMD EPYC), summing to 44 s.", "Its runs, timed or not, include those on the perfect crystal, and any on an element, but not those behind its hull of competing phases."]}}